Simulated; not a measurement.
{"formula": "RbRh(SO4)2", "space_group": "C2/m", "property": "effective masses", "method": {"name": "r²SCAN without spin–orbit coupling or phonons, as the bare bands' conductivity masses, averaged over each edge's carriers at 300 K", "program": "The DFT code and BoltzTraP2 26.3.1"}, "notes": ["A carrier's mass is the harmonic mean over directions.", "The distance to the next band is the least at one k-point, among the states within 0.1 eV of the edge.", "Values are capped at 50 mₑ. A heavier mass is only rough, and the interpolation's noise can make it far too light.", "Coordinates of k are in the reciprocal axes of the conventional cell.", "The remaining notes are on the crystal's structure and ground state.", "In our tests on compounds of Rh, Ir, Pd, Pt or Au with oxygen or a halogen, the gap in r²SCAN was typically 30 to 50% narrower than HSE06's, which may itself be too wide."], "caution": "Some of these results are doubtful; see the notes after them.", "values": {"electron_mass_mₑ": 2.1, "electron_masses_by_direction_mₑ": {"along b": 0.74, "at 8° from a": 12, "at 8° from the normal to the ab plane": "over 50"}, "electron_density_of_states_mass_mₑ": 7.5, "effective_density_of_conduction_states_at_300_K_per_cm3": 5.1e+20, "conduction_bottom_at": "zone-boundary point k = (0.5, 0.5, 0)", "distance_to_the_next_conduction_band_eV": 0.41, "hole_mass_mₑ": 3.5, "hole_masses_by_direction_mₑ": {"along b": 1.3, "at 2° from c": 13, "at 2° from the normal to the bc plane": "over 50"}, "hole_density_of_states_mass_mₑ": 10, "effective_density_of_valence_states_at_300_K_per_cm3": 8.2e+20, "valence_top_at": "zone-boundary point k = (0.5, 0.5, −0.5)", "distance_to_the_next_valence_band_eV": 0.22}, "structure": {"cell": {"a": 8.006, "b": 5.197, "c": 8.217, "beta": 97.34}, "sites": [["Rb", "2a", 0, 0, 0], ["Rh", "2c", 0, 0, 0.5], ["S", "4i", 0.3811, 0, 0.6872], ["O", "4i", 0.2544, 0, 0.5396], ["O", "4i", 0.3166, 0, 0.8439], ["O", "8j", 0.0084, 0.2669, 0.3197]], "relaxed_in": "r²SCAN", "starting_structure": "a calculated one from the Open Quantum Materials Database"}, "ground_state": {"method": "r²SCAN", "program": "dft", "energy_above_hull_meV_per_atom": 0, "magnetic_order": "none"}, "notes_on_the_results": {"notes": ["Electrons, whose edge lies at the zone-boundary point k = (0.5, 0.5, 0): 0.74 mₑ along b, 11.8 at 8° from a and 120 at 8° from the normal to the ab plane, with a harmonic mean of 2.08. Their density-of-states mass, with all bands and valleys, is 7.46 mₑ. At the edge's own wavevector, the next band lies 0.64 eV higher. Among the states within 0.1 eV of the edge, that vertical distance falls to about 0.41 eV.", "Holes, whose edge lies at the zone-boundary point k = (0.5, 0.5, −0.5): 1.29 mₑ along b, 13.4 at 2° from c and 69 at 2° from the normal to the bc plane, with a harmonic mean of 3.48. Their density-of-states mass, with all bands and valleys, is 10.2 mₑ. At the edge's own wavevector, the next band lies 0.47 eV lower. Among the states within 0.1 eV of the edge, that vertical distance falls to about 0.22 eV.", "The gap of these bands, 1.83 eV, is well under HSE06's with spin–orbit coupling, 3.44, but HSE06 can overstate the gaps of such compounds, so either may be the nearer.", "The remaining notes are on the crystal's structure and ground state.", "The crystal's relaxation began in space group P-1 with 12 atoms in the primitive cell, and ended within 0.03 Å of the higher symmetry of space group C2/m."], "on_the_method": {"known_error": "We have no test on bands as narrow as its holes', whose masses depend strongly on the functional, and whose real carriers often hop as small polarons."}}, "run_times": {"this_property": ["r²SCAN single point with band energies, 5 runs (12 atoms, 60 k-points): from 6 s (bands at 181 k-points) to 24 s (bands at 320 k-points) on 16 vCPUs, summing to 65 s.", "r²SCAN single point with band energies (12 atoms, 60 k-points, bands at 1 k-point): 9 s on 4 vCPUs (Intel Xeon).", "BoltzTraP2, band interpolation and Boltzmann transport (12 atoms, 4 bands, 713 irreducible k-points): 14 s on 4 vCPUs (AMD EPYC).", "Together these used 19 vCPU-minutes."]}}